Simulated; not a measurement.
{"formula": "Al4TiO8", "space_group": "C2/m", "property": "point defect", "of": {"defect": "Gd on Ti's site"}, "method": {"name": "r²SCAN supercell at one k-point, searched from several starting structures in PBEsol, relaxed in VASP, given its energies by single points in our DFT code, corrected for its size, and set against HSE06's band edges, with the 4f electrons of Gd held in the core, as many as Gd³⁺ has, but only in VASP", "program": "VASP 6.6.1 for the supercells' structures, with our DFT code for their energies, our DFT code for the band edges and the permittivity, and pydefect 0.10.1 for the correction", "known_error": "This sort of defect wasn't checked systematically, but donors' levels deeper than 0.1 eV were 0.4 eV from measured ones on average, and anion vacancies' 0.6 eV; any level at which the 4f shell of Gd gains or loses an electron is missing, and so is any charge that needs one, and localised holes were up to 0.8 eV too deep; formation energies were 0.5 eV off for Schottky and Frenkel pairs, nearly all in halides, and a like calculation of neutral oxygen vacancies was 0.8 eV off. All those tests but the oxygen vacancies' had VASP's energies for the supercells, and not our DFT code's. The cells weren't relaxed again in our DFT code, which would usually change the energies only slightly. A capture's relaxation and emission peak are more sensitive to that."}, "notes": ["Charges from +1 to −1 were calculated, in a supercell of 104 atoms whose images lie 11.0 Å apart. There, at one mean-value k-point, away from Γ, VASP relaxed eleven defect structures with PBEsol, and then, with r²SCAN, the best at each charge that the defect held. A relaxation stops, often at its first step in the second functional, once it is predicted to gain under 4 meV more in the first or 8 meV in the second, and that gain is counted. One that runs out of steps may have up to 50 meV left. The size correction (after Kumagai and Oba) uses a static permittivity of 8 to 43 by axis.", "O₂ is taken as no richer than at 1000 K and 1 bar, and all else is at 0 K.", "Only the nearest neighbours are listed, so longer bonds may be left out. In such a compound of Ti, HSE06's gap may be too wide as well as too narrow, and the levels' depths err with it. The edges' error also passes into the formation energies of charged states, and of those with a shallow or localised carrier.", "The remaining notes are on the crystal's structure and ground state.", "The gap in r²SCAN is typically 20 to 30% too narrow, by our tests."], "caution": "Some of these results are doubtful; see the notes after them.", "structure": {"cell": {"a": 11.724, "b": 2.935, "c": 9.248, "beta": 123.82}, "sites": [["Al", "4i", 0.238, 0, 0.6323], ["Al", "4i", 0.4631, 0, 0.2892], ["Ti", "2a", 0, 0, 0], ["O", "4i", 0.1047, 0, 0.6846], ["O", "4i", 0.1702, 0, 0.2259], ["O", "4i", 0.3564, 0, 0.5435], ["O", "4i", 0.439, 0, 0.0834]], "relaxed_in": "r²SCAN", "starting_structure": "a calculated one, made by putting other elements into a structure from the Materials Project or the Crystallography Open Database and relaxing it with the learned potential PET-OMat"}, "values": {"host_band_gap_eV": 4.17, "stable_charges": [0, -1], "further_charges_may_be_stable": true, "transition_levels": [{"charges": "0/-1", "above_valence_band_eV": 1.61, "below_conduction_band_eV": 2.56, "kind": "hole localised at the defect"}], "formation_energy_with_fermi_level_at_valence_band_top_eV": {"+1": null, "0": 3.82, "-1": 5.43}, "formation_energy_with_fermi_level_in_mid_gap_eV": 3.35, "growth_for_these_energies": {"favours_the_defect": "most", "chemical_potentials_from_elements_at_0_K_eV": {"Gd": -8.21, "Ti": -7.78}, "in_equilibrium_with": ["the phases into which the crystal would decompose, in its place", "O₂ gas at 1000 K and 1 bar", "solid TiO₂ from the Materials Project", "solid Gd₂Ti₄O₁₁ (structure by analogy)"]}, "unpaired_electrons_outside_4f_shells": {"0": 1, "-1": 0}, "capture_of_a_carrier": {"charge_before": 0, "captures": "electron", "zero_phonon_line_eV": 2.56, "relaxation_energy_eV": 1.5, "mean_phonon_energy_meV": 69, "huang_rhys_factor": 21.9, "classical_barrier_to_nonradiative_capture_eV": 0.19, "emission_peak_if_radiative_eV": 1.06, "emission_width_at_300_K_eV": 0.81}}, "ground_state": {"method": "r²SCAN", "program": "our DFT code", "energy_above_hull_meV_per_atom": 21, "magnetic_order": "none"}, "notes_on_the_results": {"notes": ["Aligned by the mean electrostatic potential, HSE06's valence-band top lies 0.84 eV below r²SCAN's, and its conduction-band bottom 0.45 eV above r²SCAN's, whose gap is 2.88 eV with the supercell's settings. Unless it is said below, a deep level stays put while those edges move, so its depth changes by that edge's shift.", "The formation energies and levels are from single points in our DFT code with r²SCAN, at the same k-point, on the structures that VASP relaxed: the perfect cell's and the defect's at charges of +1, 0 and −1. The elements' energies are our DFT code's too, as the chemical potentials are. The structures, the spins, the orbitals that decide which states count, the trapped hole's binding and the relaxation that follows a capture are VASP's. So are r²SCAN's own gap and band edges above, and the energy by which the perfect crystal traps a carrier, which therefore compares only roughly with the energies here. In our DFT code, Gd's seven 4f electrons are in the valence, with their spins parallel to any others.", "At the level (0/−1) the hole is localised on a single O (one with 2 Al and 1 Ti neighbours). Its energy is taken from the orbital that it empties, in the distorted cell with that orbital filled, since r²SCAN would spread it out, and moves with the valence-band top from r²SCAN to HSE06. It isn't known whether the defect can turn positive, since no starting structure put a second hole into the first one's distortion.", "At a charge of −1, it has 6 O at 2.14 to 2.22 Å, where Ti had 6 O at 1.93 to 1.97 Å. At a charge of 0 the defect has the localised hole. 82% of its orbital is on one O. The O's 2 bonds to Al, of 1.84 to 1.87 Å, lengthen by 0.07 Å, and its bond to Ti, of 1.96 Å, lengthens by 0.28 Å.", "These energies put the crystal 21 meV per atom above its competing phases of other formulas, which is within the functional's error, so it is taken as level with them, which narrows the chemical potentials' range or fixes them.", "At a charge of 0 the defect can capture an electron from the conduction-band bottom, which frees 2.56 eV. The atoms then move, by 2.2 amu^½ Å in mass-weighted distance, and give 1.50 eV to phonons, so the emission peaks at 1.06 eV. Of that relaxation, 0.44 eV is the correction for the cell's size, mostly for the ions' polarisation beyond it. The motion and its forces are only those within the cell. By the forces that set off that motion, the phonons' mean energy is 69 meV, and so the Huang–Rhys factor is 22. That makes the band 0.76 eV wide at half its height in the cold, and 0.81 eV at 300 K. The two states' parabolas cross 0.19 eV up, which is the classical barrier to capture without light. Any error in HSE06's gap passes into these energies. Stiff modes rule the phonons' mean energy, so the Huang–Rhys factor is a lower bound. This isn't the light of a transition within Gd's own d or f shells, which wasn't calculated. The electron is taken from its band's edge, though by this method it first traps itself in this crystal, by 0.65 eV, which would lower the zero-phonon line by as much. In our tests in GaN, this method's emission peaks were 0.15 to 0.9 eV too low.", "In VASP the 4f electrons of Gd are held in the core, so any band edge, level or trapping that they would bring is left out.", "By this method a hole also traps itself in the perfect crystal, by 1.10 eV, so no more than the rest of its depth binds it to the defect.", "With two or more holes, this defect may have a lower structure than the search found, since two O atoms can then bond, and not every pair was tried. So the values that this is likeliest to change aren't given, and the others are for the structures that were found."]}, "run_times": {"this_property": ["Our DFT code, r²SCAN single point, 5 runs: from 6 s (13 atoms, 80 k-points) to 2.4 min (104 atoms, 1 k-point, spin-polarised) on 4 vCPUs (Intel Xeon), summing to 6.8 min.", "Our DFT code, HSE06 single point with band energies (13 atoms, 108 k-points, bands at 3 k-points): 63 s on 16 vCPUs (AMD EPYC).", "Our DFT code, r²SCAN single point with band energies (13 atoms, 144 k-points, bands at 4 k-points): 9 s on 4 vCPUs (AMD EPYC).", "Our DFT code, r²SCAN DFPT Γ-point phonons, permittivity and Born charges with their ground state (13 atoms, 108 k-points, further k-points of its own for the field's response): 40 s on 4 vCPUs (Intel Xeon 6975P-C).", "pydefect, finite-size charge corrections, 20 runs: 2 to 4 s each on 4 vCPUs (AMD EPYC), summing to 58 s.", "Its runs, timed or not, include those on the perfect crystal, and any on an element, but not those behind its hull of competing phases."]}}